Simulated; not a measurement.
{"formula": "Ba2PdGa7", "space_group": "P-4m2", "property": "Bader charges", "method": {"name": "r²SCAN, with Bader's analysis of the density", "program": "our DFT code", "known_error": "In our tests on over 100 crystals, our DFT code's and VASP's mean charges of an element differed by 0.01 e in the median, and by about 0.3 e at most, in perchlorates, where our DFT code's match a calculation with all the electrons."}, "notes": ["Sites are numbered by element in the order of the structure's list, and are given only where an element's atoms differ by 0.05 e or more.", "A Bader charge is not an oxidation state: in a salt it's usually smaller, and in an alloy it also counts how the atoms share the space.", "Our own script averages the atoms' charges, and gives any maximum of the density on a bond between two like atoms of a non-metal or metalloid to those atoms.", "Electrons between the atoms, as in an electride, count as an atom's unless the density has a maximum there."], "structure": {"cell": {"a": 4.538, "c": 10.712}, "sites": [["Ba", "2g", 0, 0.5, 0.2484], ["Pd", "1a", 0, 0, 0], ["Ga", "1b", 0.5, 0.5, 0], ["Ga", "1c", 0.5, 0.5, 0.5], ["Ga", "1d", 0, 0, 0.5], ["Ga", "2g", 0, 0.5, 0.6315], ["Ga", "2g", 0, 0.5, 0.882]], "relaxed_in": "r²SCAN", "starting_structure": "a calculated one from the Alexandria database"}, "values": {"mean_charges_e": {"Ba": 1.22, "Pd": -0.74, "Ga": -0.24}, "charges_of_unlike_sites_e": {"Ga1": -0.18, "Ga2": -0.23, "Ga3": -0.22, "Ga4": -0.4, "Ga5": -0.13}, "mean_basin_volumes_Å3": {"Ba": 25.9, "Pd": 23.0, "Ga": 20.8}}, "ground_state": {"method": "r²SCAN", "program": "our DFT code", "energy_above_hull_meV_per_atom": 22, "magnetic_order": "none"}, "run_times": {"this_property": ["Our DFT code, r²SCAN single point with Bader charges (10 atoms, 384 k-points): 37 s on 4 vCPUs (AMD EPYC)."]}}